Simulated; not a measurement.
{"formula": "ZrZnGe2", "space_group": "P4/nmm", "property": "electric field gradients and quadrupole couplings", "method": {"name": "r²SCAN", "program": "dft", "known_error": "In our tests on 74 crystals, 83 quadrupole couplings of various elements lay typically 10% from the measured ones, and within 25% four times in five, though small ones can be far off."}, "notes": ["The gradients are for atoms at rest. Vzz is the tensor's principal value of largest size. A coupling is the size of eQVzz/h, for the isotope's tabulated quadrupole moment Q (Stone, IAEA, INDC(NDS)-0833, 2021). A site's number counts its element's sites in the structure's order."], "caution": "Some of these results are doubtful; see the notes after them.", "structure": {"origin_choice": 2, "cell": {"a": 3.813, "c": 9.471}, "sites": [["Zr", "2c", 0.25, 0.25, 0.2701], ["Zn", "2a", 0.75, 0.25, 0], ["Ge", "2b", 0.75, 0.25, 0.5], ["Ge", "2c", 0.25, 0.25, 0.8102]], "relaxed_in": "r²SCAN", "starting_structure": "a calculated one from the Alexandria database"}, "values": {"sites": {"Zr": {"Vzz_1e21_V_per_m2": 1.3, "asymmetry": 0.0, "isotope": "91Zr", "quadrupole_coupling_size_MHz": 5.55, "highest_NQR_line_MHz": 1.67}, "Zn": {"Vzz_1e21_V_per_m2": -0.26, "asymmetry": 0.0, "Vzz_axis": "along c", "isotope": "67Zn", "quadrupole_coupling_size_MHz": 0.769, "highest_NQR_line_MHz": 0.231}, "Ge1": {"Vzz_1e21_V_per_m2": -13.0, "asymmetry": 0.0, "isotope": "73Ge", "quadrupole_coupling_size_MHz": 61.5, "highest_NQR_line_MHz": 10.3}, "Ge2": {"Vzz_1e21_V_per_m2": 14.0, "asymmetry": 0.0, "isotope": "73Ge", "quadrupole_coupling_size_MHz": 66.1, "highest_NQR_line_MHz": 11.0}}}, "ground_state": {"method": "r²SCAN", "program": "dft", "energy_above_hull_meV_per_atom": 5, "magnetic_order": "none"}, "notes_on_the_results": {"notes": ["At Zn, a coarser mesh of k-points changes the gradient by 8%.", "At Zr, Ge1 and Ge2, a coarser mesh of k-points may change the gradient by up to a quarter, or by 0.04 × 10²¹ V/m² where it is small."]}, "run_times": {"this_property": ["r²SCAN single point with electric field gradients (8 atoms, 2,700 k-points): 21 s on 16 vCPUs (AMD EPYC).", "r²SCAN single point with electric field gradients (8 atoms, 1,352 k-points): 24 s on 4 vCPUs (AMD EPYC).", "Together these used 7.2 vCPU-minutes."]}}